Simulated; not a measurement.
{"formula": "YCuGa3", "space_group": "I-4m2", "property": "orbital make-up of the electronic states", "method": {"name": "r²SCAN, with Löwdin's projections of the states", "program": "our DFT code", "known_error": "In our tests on 61 crystals, our DFT code and VASP agreed within 0.05 eV on a centre and 1 point on a share nine times in ten, but another choice of orbitals often changes a share by 10 to 60% of itself, and typically moves a centre by 0.1 eV, or by 0.3 for an early metal's d and 0.7 for a metal's p."}, "notes": ["Our DFT code projects the states on free atoms' orbitals, made orthogonal by Löwdin's method, and our own script averages over energy, so counts and shares are approximate.", "A shell's centre is the mean energy of the middle 80% of its filled states, over all its element's atoms, and its marks are the means around their 10% and 90% points. Its count includes its share of the bonds, so a formally empty shell has one too.", "Energies are from the Fermi level, and states are counted down to −12 eV, or −17 for Y 4d, Ga 4s and Ga 4p. A shell may have gaps between its marks, so its centre is a mean and needn't be a level. Weight in a distant band can pull a mark far out, and the centre too.", "Densities of states are of both spins, and are converged to about 5%, except beside narrow peaks and in dips. Those at the Fermi level are averaged over about 0.1 eV, so beside a steep edge they take in its tail.", "The rest of the states lies in shells that aren't named, such as most elements' outer s, or in no orbital, as between the atoms. Most metals' empty p shells aren't projected on, so their neighbours' counts and shares take in part of that weight.", "The d shell of Y is wide enough to take in part of the neighbours' states, so its weight in the filled states and at the Fermi level can be too high."], "values": {"filled_shells": {"Y 4d": {"electrons_per_atom": 2.1, "centre_eV": -2.52, "lower_mark_eV": -7.5, "upper_mark_eV": -0.5}, "Cu 3d": {"electrons_per_atom": 9.7, "centre_eV": -3.43, "lower_mark_eV": -4.1, "upper_mark_eV": -2.4}, "Ga 4s": {"electrons_per_atom": 1.0, "centre_eV": -7.5, "lower_mark_eV": -10.3, "upper_mark_eV": -2.9}, "Ga 4p": {"electrons_per_atom": 2.4, "centre_eV": -3.62, "lower_mark_eV": -8.3, "upper_mark_eV": -1.0}}, "states_at_the_fermi_level_per_eV_per_atom": 0.19, "mean_states_per_eV_per_atom_in_ranges_from_the_fermi_level": {"−1.5 to 0 eV": 0.36, "−0.3 to 0 eV": 0.24, "0 to 0.3 eV": 0.17, "0 to 1.5 eV": 0.28}, "shares_at_the_fermi_level_percent": {"Ga 4p": 43, "Y 4d": 40, "Cu 3d": 7, "Ga 4s": 3, "the rest": 6}, "states_at_the_fermi_level_per_eV_per_atom_of_its_element": {"Y 4d": 0.39, "Cu 3d": 0.067, "Ga 4s": 0.011, "Ga 4p": 0.14}}, "structure": {"cell": {"a": 4.056, "c": 10.64}, "sites": [["Y", "2a", 0, 0, 0], ["Cu", "2c", 0, 0.5, 0.25], ["Ga", "2d", 0, 0.5, 0.75], ["Ga", "4e", 0, 0, 0.386]], "relaxed_in": "r²SCAN", "starting_structure": "a calculated one from the Materials Project"}, "ground_state": {"method": "r²SCAN", "program": "our DFT code", "energy_above_hull_meV_per_atom": 11, "magnetic_order": "none"}, "notes_on_the_results": {"notes": ["Within 1.5 eV of the Fermi level the density of states, per eV and atom and averaged over about 0.1 eV, is highest (0.49) at the lower end of that range. Within 1.5 eV of the Fermi level it is lowest (0.17) at +0.20 eV.", "The remaining notes are on the crystal's structure and ground state.", "The crystal lies 11 meV per atom above another structure of this formula, one built by analogy with a form of SmCuGa₃, in space group I4mm."]}, "run_times": {"this_property": ["Our DFT code, r²SCAN single point with density of states (5 atoms, 9×9×9 k-mesh, 17×17×17 k-mesh for the density of states): 49 s on 4 vCPUs (AMD EPYC)."]}}